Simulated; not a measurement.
{"formula": "HoOF", "space_group": "R-3m", "property": "infrared spectrum", "method": {"name": "r²SCAN, from the harmonic vibrations at Γ and the Born charges", "program": "our DFT code", "known_error": "In our tests of r²SCAN on 200 measured infrared and Raman lines of 41 crystals, half of the frequencies were within 1.6% and nine in ten within 7%, soft ones worst, but no intensity was compared with a measurement; none of those tests used our PAW files with 4f in the core."}, "notes": ["By symmetry, the optical modes are 3A1g + 3Eg, seen in Raman spectra alone; and 2A2u + 2Eu, seen in infrared spectra alone.", "Only a few kinds of bond are examined in naming a mode's motion, so it may also stretch others.", "The lines are at their harmonic, transverse frequencies. Stability away from Γ wasn't calculated. Intensities are areas, averaged over directions and for a mole of the formula as it's written. A relative one has the largest as 100, and is null where symmetry forbids the line. Brackets give the direction of the field that is absorbed. Only the main shares of the kinetic energy are given.", "The remaining notes are on the crystal's structure and ground state.", "Ho is calculated as trivalent, with its 4f electrons held in the core, so their moment and levels are left out. Its PAW file is pslibrary's, regenerated with an added f projector that was set by agreement with VASP.", "The gap in r²SCAN is usually too narrow, but the 4f levels that are left out, above all Pr's and Tb's, can really lie inside a wide gap, and make the real one narrower still."], "caution": "Some of these results are doubtful; see the notes after them.", "values": {"infrared_active_lines": 4, "strongest_line_cm-1": 222, "its_intensity_km_per_mol": 543, "total_intensity_km_per_mol": 1498, "highest_polar_longitudinal_frequency_cm-1": 588, "lines": [{"frequency_cm-1": 104, "symmetry": "Eg", "relative_intensity": null, "raman_active": true, "kinetic_energy": "Ho 98%"}, {"frequency_cm-1": 186, "symmetry": "A1g", "relative_intensity": null, "raman_active": true, "kinetic_energy": "Ho 93%"}, {"frequency_cm-1": 222, "symmetry": "Eu (⊥ c)", "relative_intensity": 100, "raman_active": false, "kinetic_energy": "F 81%", "motion": "stretches Ho–F"}, {"frequency_cm-1": 236, "symmetry": "A2u (∥ c)", "relative_intensity": 65, "raman_active": false, "kinetic_energy": "F 72%, Ho 16%", "motion": "stretches Ho–F"}, {"frequency_cm-1": 314, "symmetry": "Eg", "relative_intensity": null, "raman_active": true, "kinetic_energy": "F 90%", "motion": "stretches Ho–F"}, {"frequency_cm-1": 355, "symmetry": "A1g", "relative_intensity": null, "raman_active": true, "kinetic_energy": "F 91%", "motion": "stretches Ho–F"}, {"frequency_cm-1": 429, "symmetry": "Eu (⊥ c)", "relative_intensity": 96, "raman_active": false, "kinetic_energy": "O 87%", "motion": "stretches Ho–O"}, {"frequency_cm-1": 482, "symmetry": "Eg", "relative_intensity": null, "raman_active": true, "kinetic_energy": "O 90%", "motion": "stretches Ho–O"}, {"frequency_cm-1": 490, "symmetry": "A1g", "relative_intensity": null, "raman_active": true, "kinetic_energy": "O 96%", "motion": "stretches Ho–O"}, {"frequency_cm-1": 493, "symmetry": "A2u (∥ c)", "relative_intensity": 16, "raman_active": false, "kinetic_energy": "O 80%, F 18%", "motion": "stretches Ho–O"}]}, "structure": {"cell": {"a": 3.765, "c": 18.729}, "sites": [["Ho", "6c", 0, 0, 0.2416], ["O", "6c", 0, 0, 0.1212], ["F", "6c", 0, 0, 0.3695]], "relaxed_in": "r²SCAN", "starting_structure": "a calculated one from the Materials Project"}, "ground_state": {"method": "r²SCAN", "program": "our DFT code", "energy_above_hull_meV_per_atom": 0, "magnetic_order_without_4f_moments": "none"}, "notes_on_the_results": {"notes": ["The second strongest line, at 429 cm⁻¹, is 96% as strong as the strongest, so a small error could make them change places.", "The Born charges, as means over directions and each element's atoms, are 3.70 for Ho, −2.24 for O and −1.46 for F.", "The remaining notes are on the crystal's structure and ground state.", "Only estimates put some other structures of this formula higher, so one may still be lower. They rest on stored DFT results in VASP's r²SCAN, shifted by a fit to the scale of our DFT code's r²SCAN. Only the shift depends on structures that a learned potential relaxed."]}, "run_times": {"this_property": ["Our DFT code, r²SCAN DFPT Γ-point phonons, permittivity and Born charges with their ground state (6 atoms, 108 k-points): 51 s on 4 vCPUs (AMD EPYC)."]}}